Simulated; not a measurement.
{"formula": "La2MnPd3P4", "space_group": "P-4m2", "property": "orbital make-up of the electronic states", "method": {"name": "r²SCAN, with Löwdin's projections of the states", "program": "our DFT code", "known_error": "In our tests on 61 crystals, our DFT code and VASP agreed within 0.05 eV on a centre and 1 point on a share nine times in ten, but another choice of orbitals often changes a share by 10 to 60% of itself, and typically moves a centre by 0.1 eV, or by 0.3 for an early metal's d and 0.7 for a metal's p."}, "notes": ["Our DFT code projects the states on free atoms' orbitals, made orthogonal by Löwdin's method, and our own script averages over energy, so counts and shares are approximate.", "A shell's centre is the mean energy of the middle 80% of its filled states, over all its element's atoms, and its marks are the means around their 10% and 90% points. Its count includes its share of the bonds, so a formally empty shell has one too.", "Energies are from the Fermi level, and states are counted down to −12 eV, or −17 for La 5d and P 3p. A shell may have gaps between its marks, so its centre is a mean and needn't be a level. Weight in a distant band can pull a mark far out, and the centre too.", "Densities of states are of both spins, and are converged to about 5%, except beside narrow peaks and in dips. Those at the Fermi level are averaged over about 0.1 eV, so beside a steep edge they take in its tail.", "The rest of the states lies in shells that aren't named, such as most elements' outer s, or in no orbital, as between the atoms. Most metals' empty p shells aren't projected on, so their neighbours' counts and shares take in part of that weight.", "The d shell of La is wide enough to take in part of the neighbours' states, so its weight in the filled states and at the Fermi level can be too high.", "The f shell of La is empty in the free atom, so its count is mixed in from other states, and its weight in the filled states and at the Fermi level depends much on the projection.", "The remaining notes are on the crystal's structure and ground state.", "r²SCAN can give a metal moments that are too large, or that the real one lacks, and can choose the wrong order."], "structure": {"cell": {"a": 4.318, "c": 9.731}, "sites": [["La", "2g", 0, 0.5, 0.2608], ["Mn", "1a", 0, 0, 0], ["Pd", "1b", 0.5, 0.5, 0], ["Pd", "2g", 0, 0.5, 0.6112], ["P", "1c", 0.5, 0.5, 0.5], ["P", "1d", 0, 0, 0.5], ["P", "2g", 0, 0.5, 0.8664]], "relaxed_in": "r²SCAN", "starting_structure": "a calculated one from the Alexandria database"}, "values": {"filled_shells": {"La 5d": {"electrons_per_atom": 2.1, "centre_eV": -3.36, "lower_mark_eV": null, "upper_mark_eV": -0.8}, "La 4f": {"electrons_per_atom": 0.2, "centre_eV": -2.17, "lower_mark_eV": -5.9, "upper_mark_eV": -0.4}, "Mn 3d": {"electrons_per_atom": 5.6, "centre_eV": -3.18, "lower_mark_eV": -4.9, "upper_mark_eV": -1.2}, "Pd 4d": {"electrons_per_atom": 9.1, "centre_eV": -4.11, "lower_mark_eV": -6.2, "upper_mark_eV": -1.9}, "P 3p": {"electrons_per_atom": 3.7, "centre_eV": -4.07, "lower_mark_eV": -6.5, "upper_mark_eV": -1.1}}, "states_at_the_fermi_level_per_eV_per_atom": 0.32, "mean_states_per_eV_per_atom_in_ranges_from_the_fermi_level": {"−1.5 to 0 eV": 0.42, "−0.3 to 0 eV": 0.28, "0 to 0.3 eV": 0.32, "0 to 1.5 eV": 0.49}, "shares_at_the_fermi_level_percent": {"P 3p": 33, "Pd 4d": 24, "La 5d": 15, "Mn 3d": 12, "La 4f": 5, "the rest": 11}, "states_at_the_fermi_level_per_eV_per_atom_of_its_element": {"La 5d": 0.24, "La 4f": 0.075, "Mn 3d": 0.4, "Pd 4d": 0.26, "P 3p": 0.27}}, "ground_state": {"method": "r²SCAN", "program": "our DFT code", "energy_above_hull_meV_per_atom": 52, "magnetic_order": "antiferromagnetic"}, "notes_on_the_results": {"notes": ["Part of La 5d lies far down, among the s bands, which pull its lower mark down to −9.4 eV, so that isn't given as a value.", "Within 1.5 eV of the Fermi level the density of states, per eV and atom and averaged over about 0.1 eV, is highest (0.73) at +1.20 eV. Within 1.5 eV of the Fermi level it is lowest (0.23) at +0.25 eV."]}, "run_times": {"this_property": ["Our DFT code, r²SCAN single point with density of states (20 atoms, 6×6×6 k-mesh, 11×11×11 k-mesh for the density of states, spin-polarised): 5.2 min on 16 vCPUs (Intel Xeon)."]}}